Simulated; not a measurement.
{"formula": "PrNdH2I4", "space_group": "P-6m2", "property": "effective masses", "method": {"name": "r²SCAN+rVV10 without spin–orbit coupling or phonons, as the bare bands' conductivity masses, averaged over each edge's carriers at 300 K", "program": "Our DFT code and BoltzTraP2 26.3.1", "known_error": "We have no test with 4f electrons in the core, and in our tests against HSE06 with spin–orbit coupling, r²SCAN's mean masses were 8% off for the electrons of 12 semiconductors and 13% off for the holes of nine, which were mostly too light."}, "notes": ["A carrier's mass is the harmonic mean over directions.", "The distance to the next band is the least at one k-point, among the states within 0.1 eV of the edge.", "Spin–orbit coupling on its heavy atoms can change the masses markedly.", "Real 4f levels, which are left out, can lie within the gap, and then take the place of a band edge.", "Coordinates of k are in the reciprocal axes of the conventional cell.", "The remaining notes are on the crystal's structure and ground state.", "Pr and Nd are calculated as trivalent, with their 4f electrons held in the core, so those moments and levels are left out. Their PAW files are pslibrary's, regenerated with an added f projector that was set by agreement with VASP.", "The gap in r²SCAN+rVV10 is usually too narrow, but the 4f levels that are left out, above all Pr's and Tb's, can really lie inside a wide gap, and make the real one narrower still.", "With spin–orbit coupling a gap in r²SCAN+rVV10 is usually too narrow, so it needn't be nearer the real one than the gap without.", "The ground state's values with spin–orbit coupling are our DFT code's without it, plus the changes that VASP finds in r²SCAN, since our DFT code can't add it with our PAW files that hold 4f electrons in the core."], "caution": "The crystal's structure or ground state is in some doubt; see the notes after the results.", "structure": {"cell": {"a": 4.131, "c": 15.557}, "sites": [["Pr", "1a", 0, 0, 0], ["Nd", "1b", 0, 0, 0.5], ["H", "1c", "1/3", "2/3", 0], ["H", "1f", "2/3", "1/3", 0.5], ["I", "2h", "1/3", "2/3", 0.3614], ["I", "2i", "2/3", "1/3", 0.1402]], "relaxed_in": "r²SCAN+rVV10", "starting_structure": "a calculated one from the Open Quantum Materials Database"}, "values": {"electron_mass_mₑ": 0.92, "electron_masses_by_direction_mₑ": {"in the ab plane": 1.4, "along c": 0.57}, "electron_density_of_states_mass_mₑ": 4.0, "effective_density_of_conduction_states_at_300_K_per_cm3": 2e+20, "conduction_bottom_at": "near k = (0.14, 0.11, 0)", "distance_to_the_next_conduction_band_eV": 0.25, "hole_mass_mₑ": 1.2, "hole_masses_by_direction_mₑ": {"in the ab plane": 1.3, "along c": 0.99}, "hole_density_of_states_mass_mₑ": 1.5, "effective_density_of_valence_states_at_300_K_per_cm3": 4.6e+19, "valence_top_at": "Γ", "distance_to_the_next_valence_band_eV": 0.23}, "ground_state": {"method": "r²SCAN+rVV10", "program": "our DFT code", "energy_above_hull_meV_per_atom": 1, "magnetic_order_without_4f_moments": "none"}, "notes_on_the_results": {"notes": ["The remaining notes are on the crystal's structure and ground state.", "The ground state's band edges weren't searched for again with spin–orbit coupling, so its gap with that may be too wide."]}, "run_times": {"this_property": ["Our DFT code, r²SCAN+rVV10 single point with band energies, 3 runs (8 atoms, 72 k-points): from 8 s (bands at 1 k-point) to 19 s (bands at 10 k-points) on 4 vCPUs (Intel Xeon), summing to 38 s.", "Our DFT code, r²SCAN+rVV10 single point with band energies, 4 runs (8 atoms, 72 k-points): from 9 s (bands at 109 k-points) to 35 s (bands at 320 k-points) on 16 vCPUs (Intel Xeon), summing to 75 s.", "BoltzTraP2, band interpolation and Boltzmann transport (8 atoms, 9 bands, 357 irreducible k-points): 23 s on 4 vCPUs (AMD EPYC).", "Together these used 24 vCPU-minutes."]}}